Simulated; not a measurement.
{"formula": "KTlFe2Cl8", "space_group": "C2/m", "property": "refractive index and optical absorption", "method": {"name": "r²SCAN+U+rVV10 by independent particles, moved to HSE06's gap, without excitons, local fields, phonons or spin–orbit coupling", "program": "dft", "known_error": "We have no test on magnets, and in our tests on 54 other crystals with direct gaps over 1.2 eV, it missed the refractive index measured below the gap by 3% on average."}, "notes": ["In a magnet one shift for all transitions is crude, and those within an ion's own shell, which colour many such crystals, are missing. If p, d or f levels of Tl form a band edge, spin–orbit coupling mixes them, which can brighten a weak or forbidden transition, though not one that parity forbids.", "The onsets share the error of HSE06's gap. In our tests on 44 magnetic insulators of 3d metals, HSE06 missed the measured gap, mostly an edge of absorption, by 0.7 eV on average, and was usually too wide.", "The remaining notes are on the crystal's structure and ground state.", "In our tests on five chlorides and bromides, the gap in r²SCAN with a U was up to 1.5 eV too narrow.", "r²SCAN+U+rVV10 can choose the wrong magnetic order, or give one to a crystal that really has none."], "caution": "The crystal's structure or ground state is in some doubt; see the notes after the results.", "values": {"refractive_index_at_long_wavelengths": 1.79, "electronic_permittivity": 3.21, "refractive_index_at_589_nm": 1.86, "refractive_index_at_589_nm_by_polarisation": {"at 19° from a": 1.82, "along b": 1.86, "at 18° from c": 1.9}, "birefringence_at_long_wavelengths": 0.065, "birefringence_at_589_nm": 0.077, "abbe_number": 14, "onset_of_direct_absorption_at_1_per_μm_eV": 3.4, "onset_above_band_gap_eV": 0.08, "onset_of_direct_absorption_at_10_per_μm_eV": 3.53, "direct_absorption_at_589_nm_per_μm": 0, "efficiency_of_an_ideal_solar_cell_0.5_μm_thick_by_direct_absorption_percent": 1.7}, "structure": {"cell": {"a": 9.877, "b": 7.161, "c": 10.2, "beta": 89.22}, "sites": [["K", "2a", 0, 0, 0], ["Tl", "2c", 0, 0, 0.5], ["Fe", "4i", 0.4337, 0, 0.7516], ["Cl", "4i", 0.3186, 0, 0.9383], ["Cl", "4i", 0.3228, 0, 0.5654], ["Cl", "8j", 0.0651, 0.2492, 0.752]], "relaxed_in": "r²SCAN+U+rVV10 (U = 2.5 eV on Fe)", "starting_structure": "a calculated one from the Alexandria database"}, "ground_state": {"method": "r²SCAN+U+rVV10", "program": "dft", "energy_above_hull_meV_per_atom": 30, "magnetic_order": "antiferromagnetic"}, "notes_on_the_results": {"notes": ["Every transition is moved up by 0.78 eV, which makes the least direct gap 3.37 eV, as in HSE06. The band gap in HSE06 is 3.31 eV, and without phonons nothing is absorbed between the two.", "The transition across r²SCAN+U+rVV10's least direct gap is weak: its Kane energy 2|p|²/m is 0.04 eV, as a mean over polarisations. That is summed over the 2 transitions within about 0.03 eV of the lowest. The first transition at that point whose mean Kane energy is 1 eV or more lies 2.84 eV higher.", "The polarisations' onsets lie close together: their spread, from where one reaches 1 per μm to where all do, is 0.05 eV.", "Up to 10 eV, the mean ε₂, smoothed by 0.1 eV, has peaks of 3.2 at 4.0 eV, 1.7 at 6.1 eV, 2.9 at 6.9 eV and 3.0 at 7.7 eV.", "The remaining notes are on the crystal's structure and ground state.", "The crystal's relaxation moved far from the starting structure."]}, "run_times": {"this_property": ["HSE06 single point with band energies (24 atoms, 12 k-points, bands at 5 k-points, spin-polarised): 53 s on 32 vCPUs (Intel Xeon).", "r²SCAN+U+rVV10 single point with independent-particle optics (24 atoms, 64 k-points, 32-point k-mesh for the optics, 256 bands, k·p interpolation between the k-points, spin-polarised): 3.8 min on 16 vCPUs (Intel Xeon).", "r²SCAN+U+rVV10 single point with independent-particle optics (24 atoms, 64 k-points, 1 k-point for the optics, 73 empty bands, spin-polarised): 2.8 min on 16 vCPUs (Intel Xeon).", "Together these used 2.2 vCPU-hours."]}}